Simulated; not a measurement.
{"formula": "ThO2", "space_group": "Fm-3m", "property": "the gap, split-off energies, and Rashba and valley splittings of an insulator", "method": {"name": "a study of the band edges with spin–orbit coupling, starting from the crystal as relaxed in r²SCAN", "program": "dft", "settings": {"functional": "r2SCAN"}, "run_in": "r²SCAN with spin–orbit coupling", "as_run": ["The DFT code calculated the crystal again in r²SCAN with spin–orbit coupling, self-consistently and with no atom moved."], "in_general": "The DFT code finds the band edges self-consistently with spin–orbit coupling, on the ground state's structure. A Rashba or other linear coefficient is half the slope at which the spins' branches part, from where time reversal joins them. In r²SCAN, split-off energies lie typically 5% under the measurements in Carrier and Wei (arXiv:cond-mat/0403409). One giant Rashba splitting matches Sakano's photoemission (arXiv:1205.3005). The gaps are too narrow. The DFT code gives the levels and spins. Our own scripts take their differences and slopes, and take the crystal field out of a split-off energy by Hopfield's model."}, "notes": ["The DFT code calculated the crystal again in r²SCAN with spin–orbit coupling, self-consistently and with no atom moved.", "The crystal has an inversion, which with time reversal keeps every level twofold, so no band's spins are split."], "values": {"band_gap_with_spin–orbit_coupling_in_r²SCAN_in_eV": 4.9, "split-off_energy_of_the_valence_edge_in_r²SCAN_in_eV": null, "spin_splitting_at_the_valence_edge_in_r²SCAN_in_meV": 0, "linear_coefficient_of_the_valence_edge's_spin_splitting_in_r²SCAN_in_eV_Å": 0, "share_of_Rashba's_pattern_in_the_valence_edge's_spins_in_r²SCAN_in_%": 0, "share_of_the_valence_edge's_spins_on_one_axis_in_r²SCAN_in_%": null, "overall_share_of_the_valence_edge's_spins_on_one_axis_in_r²SCAN_in_%": null, "split-off_energy_of_the_conduction_edge_in_r²SCAN_in_eV": null, "spin_splitting_at_the_conduction_edge_in_r²SCAN_in_meV": 0, "linear_coefficient_of_the_conduction_edge's_spin_splitting_in_r²SCAN_in_eV_Å": 0, "share_of_Rashba's_pattern_in_the_conduction_edge's_spins_in_r²SCAN_in_%": 0, "share_of_the_conduction_edge's_spins_on_one_axis_in_r²SCAN_in_%": null, "overall_share_of_the_conduction_edge's_spins_on_one_axis_in_r²SCAN_in_%": null, "valley_splitting_of_the_valence_edge_in_r²SCAN_in_meV": 0}, "structure": {"cell": {"a": 5.602}, "sites": [["Th", "4a", 0, 0, 0], ["O", "8c", 0.25, 0.25, 0.25]], "relaxed_in": "r²SCAN", "starting_structure": "a measured one from the Crystallography Open Database"}, "notes_on_the_results": {"notes": ["Band gap with the coupling: 4.90 eV, indirect, from a point near k = (0.53, 0.53, 0) to a point near k = (0.65, 0.65, 0.01), against 4.91 eV without it. Here k is in the reciprocal axes of the conventional cell.", "Without the coupling, neither edge is a threefold level that lies clear of the other bands, so no split-off energy is given."]}, "run_times": {"this_calculation": ["r²SCAN+SOC single point with band energies (3 atoms, 6×6×6 k-mesh, with a search for the band edges over many further k-points): 3 s on 4 vCPUs (AMD EPYC)."]}}